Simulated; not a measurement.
{"formula": "Ba4In2Se2S5", "space_group": "P4/mbm", "property": "spin–orbit splittings at the band edges", "method": {"name": "r²SCAN with spin–orbit coupling", "program": "dft", "known_error": "In our tests on 11 semiconductors with no atom heavier than tellurium, r²SCAN's split-off energies were typically 5% under the measured ones (in Carrier and Wei, arXiv:cond-mat/0403409), while its gaps are usually too narrow, and its spin splittings have had only one test against measurement (Sakano et al., arXiv:1205.3005)."}, "notes": ["The bands, and so the gap, were made self-consistent with spin–orbit coupling, with no atom moved.", "The crystal has an inversion, which with time reversal keeps every level twofold, so no band's spins are split.", "The remaining notes are on the crystal's structure and ground state.", "The gap in r²SCAN+rVV10 is typically 20 to 30% too narrow, by our tests."], "values": {"r²SCAN_gap_without_the_coupling_eV": 2.67, "r²SCAN_gap_with_the_coupling_eV": 2.64, "valence_top_at": "Γ", "conduction_bottom_at": "Γ", "valence_spin_splitting_meV": 0, "valence_spin_splitting_coefficient_α_eV_Å": 0, "conduction_spin_splitting_meV": 0, "conduction_spin_splitting_coefficient_α_eV_Å": 0}, "structure": {"cell": {"a": 8.26, "c": 10.847}, "sites": [["Ba", "4e", 0, 0, 0.2905], ["Ba", "4g", 0.1566, 0.6566, 0], ["In", "4f", 0, 0.5, 0.3464], ["Se", "4h", 0.1738, 0.6738, 0.5], ["S", "2a", 0, 0, 0], ["S", "8k", 0.3416, 0.8416, 0.2006]], "relaxed_in": "r²SCAN+rVV10", "starting_structure": "a guess, made by putting other elements into another crystal's structure, and relaxing or resizing it with learned potentials"}, "ground_state": {"method": "r²SCAN+rVV10", "program": "dft", "energy_above_hull_meV_per_atom": 0, "magnetic_order": "none"}, "notes_on_the_results": {"notes": ["Without the coupling, neither edge is a threefold level that lies clear of the other bands, so no split-off energy is given."]}, "run_times": {"this_property": ["r²SCAN single point, 2 runs (26 atoms): 14 s (3×3×3 k-mesh) and 36 s (64 k-points) on 4 vCPUs (AMD EPYC).", "r²SCAN single point with band energies, 2 runs (26 atoms, 3×3×3 k-mesh): 11 s (bands at 17 k-points) and 15 s (bands at 27 k-points) on 16 vCPUs (AMD EPYC).", "r²SCAN+SOC single point with band energies (26 atoms, 3×3×3 k-mesh, with a search for the band edges over many further k-points): 39 s on 16 vCPUs (AMD EPYC).", "Together these used 21 vCPU-minutes."]}}